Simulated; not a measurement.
{"formula": "Zr6Ir2N", "space_group": "P2_1/c", "property": "electric field gradients and quadrupole couplings", "method": {"name": "r²SCAN", "program": "dft", "known_error": "These runs use's own PAW data, which differ from the ground state's."}, "notes": ["The gradients are for atoms at rest. Vzz is the tensor's principal value of largest size. A coupling is the size of eQVzz/h, for the isotope's tabulated quadrupole moment Q (Stone, IAEA, INDC(NDS)-0833, 2021). A site's number counts its element's sites in the structure's order.", "Spin–orbit coupling is left out, which can move the gradients at and beside Ir. In our tests it moved some heavy elements' by next to nothing, and Bi's in Bi₂Se₃ by over half."], "caution": "Some of these results are doubtful; see the notes after them.", "structure": {"cell": {"a": 5.995, "b": 6.459, "c": 10.691, "beta": 122.22}, "sites": [["Zr", "4e", 0.119, 0.0226, 0.242], ["Zr", "4e", 0.2373, 0.6926, 0.0559], ["Zr", "4e", 0.3635, 0.1846, 0.0574], ["Ir", "4e", 0.3083, 0.0987, 0.7567], ["N", "2a", 0, 0, 0]], "relaxed_in": "r²SCAN", "starting_structure": "a calculated one from the Alexandria database"}, "values": {"sites": {"Zr1": {"Vzz_1e21_V_per_m2": 8.13, "asymmetry": 0.58, "isotope": "91Zr", "quadrupole_coupling_size_MHz": 34.6, "highest_NQR_line_MHz": 9.8}, "Zr2": {"Vzz_1e21_V_per_m2": 6.63, "asymmetry": 0.23, "isotope": "91Zr", "quadrupole_coupling_size_MHz": 28.2, "highest_NQR_line_MHz": 8.37}, "Zr3": {"Vzz_1e21_V_per_m2": 3.66, "asymmetry": 0.93, "isotope": "91Zr", "quadrupole_coupling_size_MHz": 15.6, "highest_NQR_line_MHz": 4.17}, "Ir": {"Vzz_1e21_V_per_m2": 27.9, "asymmetry": 0.38, "Vzz_axis": "at 54° to its shortest bond (to Zr)", "isotope": "191Ir", "quadrupole_coupling_size_MHz": 550, "highest_NQR_line_MHz": 282}, "N": {"Vzz_1e21_V_per_m2": 0.7, "asymmetry": 0.97, "isotope": "14N", "quadrupole_coupling_size_MHz": 0.347, "highest_NQR_line_MHz": 0.344}}}, "ground_state": {"method": "r²SCAN", "program": "dft", "energy_above_hull_meV_per_atom": 70, "magnetic_order": "none"}, "notes_on_the_results": {"notes": ["By Löwdin's projections in the DFT code, Ir's d orbitals hold 7.95 electrons, and dxy + dx²−y² − (dxz + dyz)/2 − dz² is −0.02, with z along the axis of Vzz. These counts move charge from anions to cations, so they compare only between sites with like neighbours, and to about 0.03 electron. A positive imbalance makes Vzz more positive, but uneven p orbitals, which aren't counted, often outweigh it.", "The gradient at Ir is less sure than the known error says.", "At Zr1, Zr2, Zr3 and N, a coarser mesh of k-points may change the gradient by up to a quarter, or by 0.04 × 10²¹ V/m² where it is small.", "Where the asymmetry is near 1, Vzz's sign and axis say little."]}, "run_times": {"this_property": ["r²SCAN single point with electric field gradients (18 atoms, 560 k-points): 2.1 min on 16 vCPUs (Intel Xeon).", "r²SCAN single point with electric field gradients on a coarser k-mesh as a check (18 atoms, 240 k-points): 2.4 min on 4 vCPUs (Intel Xeon).", "r²SCAN single point (18 atoms, 240 k-points): 64 s on 16 vCPUs (Intel Xeon).", "Together these used 60 vCPU-minutes."]}}